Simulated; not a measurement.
{"formula": "HfPd5Si", "space_group": "P4/mmm", "property": "plasma frequency and Fermi velocity", "method": {"name": "r²SCAN", "program": "The DFT code and BoltzTraP2 26.3.1", "known_error": "In our tests on 28 metals, its plasma frequencies missed the measured ones by 13% in the median and were mostly too high, most of all in the magnets Fe and FeSn, at 1.7 and 2.6 times the measured."}, "notes": ["BoltzTraP2 interpolated the bands from 192 irreducible k-points. The sums over the Fermi surface are at 300 K, without spin–orbit coupling. The plasma frequency is Drude's, unscreened. All electrons are taken to have one mean free path λ, which isn't calculated. Correlations that make electrons heavier are left out."], "structure": {"cell": {"a": 3.98, "c": 6.868}, "sites": [["Hf", "1a", 0, 0, 0], ["Pd", "1c", 0.5, 0.5, 0], ["Pd", "4i", 0, 0.5, 0.2904], ["Si", "1d", 0.5, 0.5, 0.5]], "relaxed_in": "r²SCAN", "starting_structure": "a calculated one from the Alexandria database"}, "values": {"plasma_frequency_eV": 3.02, "rms_fermi_velocity_1e5_m_per_s": 5.22, "resistivity_times_mean_free_path_1e-16_ohm_m2": 34.6, "lowest_plasma_frequency_eV": 2.9, "highest_plasma_frequency_eV": 3.08, "resistivity_times_mean_free_path_along_best_axis_1e-16_ohm_m2": 33.6, "resistivity_times_mean_free_path_along_worst_axis_1e-16_ohm_m2": 36.9}, "ground_state": {"method": "r²SCAN", "program": "dft", "energy_above_hull_meV_per_atom": 0, "magnetic_order": "none"}, "notes_on_the_results": {"notes": ["The plasma frequency is 3.08 eV in the ab plane and 2.90 along c, with a root mean square of 3.02. On their own k-mesh, these sums have 0.20 states per eV and atom at the Fermi level.", "The resistivity times λ is 33.6 × 10⁻¹⁶ Ω m² in the ab plane and 36.9 along c, with a harmonic mean of 34.6."]}, "run_times": {"this_property": ["r²SCAN single point with band energies, 2 runs (7 atoms, 392 k-points): 18 s (bands at 75 k-points) and 21 s (bands at 192 k-points) on 4 vCPUs (AMD EPYC).", "r²SCAN single point with band energies (7 atoms, 392 k-points, bands at 320 k-points): 12 s on 16 vCPUs (AMD EPYC).", "BoltzTraP2, band interpolation and Boltzmann transport, 2 runs (7 atoms, 3 bands): 7 s (75 irreducible k-points) and 7 s (192 irreducible k-points) on 4 vCPUs (Intel Xeon).", "Together these used 6.7 vCPU-minutes."]}}